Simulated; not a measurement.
{"property": "XPS core-level shifts at a defect", "host": "4H-SiC", "formula": "SiC", "space_group": "P6_3mc", "defect": "B on a site of C next to vanadium (V, which isn't a vacancy) on a site of Si", "symbol": "B_C–V_Si(0)", "charge": 0, "series": ["Core-level shifts of B in 4H-SiC", "Core-level shifts of V in 4H-SiC", "Core-level shifts of the host's atoms around a guest on a site of C next to vanadium (V, which isn't a vacancy) on a site of Si in 4H-SiC"], "method": "Every value is calculated by DFT, and not measured, in the plane-wave PAW program VASP 6.6.1. The cell has 160 sites, on a lattice from r²SCAN in our DFT code, with one mean-value k-point, a cutoff of 410 eV and the PAW files B_GW, C, Si_GW and V_sv. The start is the lowest state of this charge in an earlier search of many sites, shapes and spins, in r²SCAN and HSE06. Its relaxation is in the meta-GGA r²SCAN, as a closed shell. That state's bonds, charges and core levels are used to choose at most three atoms, within 5.5 Å of the defect. On that structure, r²SCAN, the screened hybrid HSE06 and the GGA PBEsol give each one's binding energy as the difference of two total energies (ΔSCF), without and with a whole core hole. Its electron leaves the cell, the valence electrons relax, and the atoms and the other core electrons are held. The hole has no spin, and there is no spin–orbit coupling. Such an energy holds a constant of the PAW file, so only its shift is given, from a reference in the same supercell. Our own code aligns each cell with the perfect one by its far atoms' core levels, and takes out the potential of a charged defect's images, as Kumagai and Oba's point charges (Phys. Rev. B 89, 195205) in the crystal's calculated static permittivity. Bader charges are from critic2, with the smooth valence density summed in the whole density's basins, so they can differ from all-electron ones. The warm-ups start from neutral atoms' density, which in a charged cell draws a harmless warning from VASP's mixer (BRMIX).", "definitions": "A positive shift is to a higher binding energy. It's that between two peaks of one sample, with one Fermi level, in the limit of few defects. A defect that moves the Fermi level also moves all the peaks together, which isn't counted. A charged defect's own potential is counted, with no screening by free carriers or by a nearby defect of the other sign. The initial-state part is from the Kohn–Sham core level in the ground state, and the screening part is the rest, which is negative where the electrons screen the hole better than at the reference. The final state is the one that an SCF with a closed shell reached, and there are no satellites, widths or intensities. Few atoms lie beside a dilute defect, so a shift doesn't show that its peak could be seen. A small v is a vacancy.", "lab_check": "This method missed its lab check, whose mark was a mean miss of 25%. On 36 shifts of a host's atom with one or two known bonds changed, r²SCAN's mean miss was 0.63 eV, or 56% of the measured shifts' mean size (59% in HSE06 and 52% in PBEsol). Of the 34 that were measured at 0.3 eV or more, it gave 33 the right sign and 1 almost no shift, but it gave the smaller shift of Si–H in silicon the wrong sign. All are lines of O, C, Si, Ge or As, so no metal's line was checked, and none was measured at a lone defect in a bulk crystal. They are of the same bond at a surface, at an interface or in a film, where its strain, screening and charge differ. Our shift was too large in 13 of the 14 where our defect was charged (mostly O–H), and too small in 15 of the 22 where it was neutral. On 6 shifts between two forms of a guest, mostly in heavily doped or implanted samples, r²SCAN's mean miss was 2.55 eV (89%), with every sign right. Most of that miss is from two shifts in SiO₂ between forms of opposite charge, which it made about 2.5 times too large.", "known_error": "In our tests in r²SCAN, a cell about twice as large moved 35 shifts at 16 charged defects by a mean 0.02 eV (1.5% of their mean size) and at most 0.08, and 12 shifts at 6 neutral ones by a mean 0.04 eV (6%) and at most 0.15, at a deep defect in silicon. A cutoff of 600 eV with harder PAW files for the light elements moved 20 shifts by a mean 0.01 eV (0.7%). Like atoms' core levels in the perfect cells differ by up to 0.04 eV, and mostly by under 0.01, so a shift of under 0.1 eV means little. Searching 61 defects again, with three times the random moves, found a lower state at 7 of their 183 stable charges (4%).", "notes": ["In our test on one pair of gas molecules, the frozen core of this PAW file for B made the B 1s shift 7% larger than all-electron ΔSCF's in PySCF."], "lines": [{"line": "B 1s", "atom": "B1", "which": "the defect's own B", "neighbours_in_r²SCAN": "1 V at 1.94 Å and 3 Si at 1.95 Å", "Bader_charge_in_r²SCAN_e": -2.02, "against": "the line of B_Si(-1) in the same crystal", "shift_eV": {"r²SCAN": -2.95, "HSE06": -2.9, "PBEsol": -2.7}, "agreement_between_methods": "The three methods agree on the sign. They span 0.25 eV, or 9% of their mean size.", "parts_in_r²SCAN_eV": {"initial_state": -2.48, "screening": -0.47}, "alignment_and_images_included_in_r²SCAN_eV": 0.41, "reference_sites_in_r²SCAN": [{"neighbours": "4 C at 1.77 to 1.78 Å", "Bader_charge_e": 1.7}]}, {"line": "V 2p", "atom": "V2", "which": "the defect's own V", "neighbours_in_r²SCAN": "1 B at 1.94 Å and 3 C at 1.94 Å", "Bader_charge_in_r²SCAN_e": 1.41, "against": "the line of V_Si(+1) in the same crystal", "note": "With the hole in the reference the lowest empty level lies only 0.17 eV in PBEsol above the highest filled one, at this k-point. So some charge may have fallen towards that hole, or another final state may lie close by, and this shift is less sure.", "shift_eV": {"r²SCAN": -1.13, "HSE06": -1.25, "PBEsol": -1.05}, "agreement_between_methods": "The three methods agree on the sign. They span 0.20 eV, or 17% of their mean size.", "parts_in_r²SCAN_eV": {"initial_state": -1.16, "screening": 0.03}, "alignment_and_images_included_in_r²SCAN_eV": -0.34, "reference_sites_in_r²SCAN": [{"neighbours": "4 C at 1.91 to 1.92 Å", "Bader_charge_e": 1.62}]}, {"line": "C 1s", "atom": "C3", "which": "the C whose bonds the defect changes most, or one of several such, which is on or near a site of its own, 1.9 Å from the nearest part of the defect", "neighbours_in_r²SCAN": "3 Si at 1.88 to 1.89 Å and 1 V at 1.94 Å", "Bader_charge_in_r²SCAN_e": -2.4, "against": "the line of C on the same kind of site in the perfect crystal", "shift_eV": {"r²SCAN": -0.2, "HSE06": -0.16, "PBEsol": -0.2}, "shift_from_the_mean_line_of_all_its_sites_eV": {"r²SCAN": -0.23, "HSE06": -0.19, "PBEsol": -0.22}, "agreement_between_methods": "The three methods agree on the sign. They span 0.04 eV, or 21% of their mean size.", "parts_in_r²SCAN_eV": {"initial_state": 0.05, "screening": -0.25}, "alignment_and_images_included_in_r²SCAN_eV": 0.0, "reference_sites_in_r²SCAN": [{"is_this_atom's": true, "share": 0.5, "neighbours": "4 Si at 1.88 to 1.90 Å", "Bader_charge_e": -2.73, "shift_from_the_mean_eV": -0.03}, {"share": 0.5, "neighbours": "4 Si at 1.89 Å", "Bader_charge_e": -2.73, "shift_from_the_mean_eV": 0.03}]}], "structure_in_r²SCAN": {"shape": "One B lies on a 4-fold site of C, with 1 V at 1.94 Å and 3 Si at 1.95 Å. One V lies on a 4-fold site of Si, with 1 B at 1.94 Å and 3 C at 1.94 Å. Those two atoms are 1.94 Å apart. The site of C that holds B is of kind 2 of 2, which has 4 Si at 1.89 Å in the perfect crystal. The site of Si that holds V is of kind 1 of 2, which has 4 C at 1.88 to 1.89 Å in the perfect crystal.", "largest_force_eV_per_Å": 0.03, "triplet_above_the_closed_shell_at_this_structure_and_k_point_eV": 1.6, "nearest_and_most_shifted_atoms": {"columns": "atom, x, y and z (Å from the defect's middle), Bader charge (e), and initial-state shift (eV; B 1s, C 1s, Si 2p and V 2p) from its own site in the perfect crystal, or for one of the defect's own atoms from its reference", "rows": ["B1 -0.001 0.002 0.971 -2.02 -2.48", "V2 0.001 -0.002 -0.970 +1.41 -1.16", "C3 -1.612 0.931 -1.504 -2.40 +0.05", "C4 0.002 -1.866 -1.505 -2.40 +0.04", "C5 1.617 0.932 -1.506 -2.41 +0.03", "Si6 0.001 1.830 1.642 +2.56 -0.36", "Si7 1.585 -0.913 1.640 +2.56 -0.35", "Si8 -1.586 -0.916 1.641 +2.56 -0.34", "Si9 0.001 -1.794 -3.392 +2.73 +0.11", "Si10 -1.552 0.896 -3.393 +2.73 +0.12", "Si11 1.556 0.897 -3.393 +2.73 +0.11", "C12 0.001 0.000 -3.998 -2.73 +0.19", "Si13 1.558 -2.685 -0.846 +2.74 +0.06", "Si14 -1.545 2.689 -0.845 +2.74 +0.06", "Si15 1.549 2.690 -0.847 +2.74 +0.06", "Si16 -1.556 -2.688 -0.846 +2.74 +0.07", "C17 -1.556 2.697 1.033 -2.74 -0.09"]}, "references": {"B_Si(-1)": "One B lies on a 4-fold site of Si, with 4 C at 1.77 to 1.78 Å. The site of Si that holds B is of kind 2 of 2, which has 4 C at 1.89 to 1.90 Å in the perfect crystal.", "V_Si(+1)": "One V lies on a 4-fold site of Si, with 4 C at 1.91 to 1.92 Å. The site of Si that holds V is of kind 2 of 2, which has 4 C at 1.89 to 1.90 Å in the perfect crystal."}, "primitive_cell_Å": ["3.0779 0.0000 0.0000", "-1.5390 2.6655 0.0000", "0.0000 0.0000 10.0772"], "supercell_matrix": [[0, 4, 0], [2, -1, -1], [-5, -2, 0]], "nearest_image_Å": 12.3}, "run_times": ["r²SCAN relaxation in VASP, with core levels and a triplet's single point, 3 runs (160 atoms): 277 to 508 s each on 16 vCPUs (AMD EPYC, Intel Xeon).", "r²SCAN relaxation of the perfect cell in VASP, with core levels and Bader charges (160 atoms): 369 s on 16 vCPUs (AMD EPYC).", "r²SCAN single point in VASP, and its Bader charges in critic2, 4 runs (160 atoms): 160 to 231 s each on 16 vCPUs (AMD EPYC, Intel Xeon).", "r²SCAN single points without a core hole and with each, in VASP, from a semilocal warm-up, 4 runs (160 atoms): 444 to 1,119 s each on 16 vCPUs (AMD EPYC, Intel Xeon).", "HSE06 single point without a core hole, in VASP, from a semilocal warm-up, 4 runs (160 atoms): 400 to 651 s each on 16 vCPUs (AMD EPYC).", "HSE06 single point with a core hole, in VASP, from a semilocal warm-up, 7 runs (160 atoms): 597 to 5,241 s each on 16 vCPUs (AMD EPYC).", "PBEsol single points without a core hole and with each, in VASP, from a semilocal warm-up, 4 runs (160 atoms): 192 to 1,258 s each on 16 vCPUs (AMD EPYC).", "PBEsol single point without a core hole, in VASP, from a semilocal warm-up (160 atoms): 72 s on 16 vCPUs (AMD EPYC)."]}